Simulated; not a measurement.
{"formula": "YHg3", "space_group": "P6_3/mmc", "property": "phonon-limited electrical resistivity", "method": {"name": "Harmonic phonons and their coupling to the electrons by linear response in r²SCAN, without spin–orbit coupling, and then the Boltzmann equation, whose result our own script scales to the converged plasma energy", "program": "dft", "known_error": "In our tests it gave 0.35 to 1.6 times the measured resistivities of 37 compounds, and typically 0.85 times."}, "notes": ["The mesh of phonons stands for a supercell 13 Å wide. The electrons' smearing of 0.4 eV, with which the phonons were calculated, can hide a weak charge-density wave. For the sums over the Fermi surface, the phonons and their coupling were interpolated onto a much denser mesh.", "The resistivity that is given without an axis is the inverse of the conductivity's mean over directions, the mean free path is a mean too, and the plasma energy a root mean square.", "Spin–orbit coupling is left out, which may matter with Hg.", "In our tests on 20 superconductors, λ in r²SCAN was typically 1.5 times the value inferred from experiment."], "caution": "Some of these results are doubtful; see the notes after them.", "values": {"resistivity_300K_microohm_cm": 27, "resistivity_by_axis_300K_microohm_cm": {"a": 27, "c": 28}, "resistivity_rise_300K_percent_per_K": 0.34, "resistivity_77K_microohm_cm": 6.2, "resistivity_of_8nm_wire_along_best_of_three_axes_300K_microohm_cm": 42, "current_weighted_mean_free_path_300K_nm": 5.3, "drude_lifetime_300K_fs": 6.7, "electronic_thermal_conductivity_by_wiedemann_franz_300K_W_per_m_K": 27, "plasma_energy_eV": 5.2, "plasma_energy_by_axis_eV": {"a": 5.2, "c": 5.1}, "root_mean_square_fermi_speed_1e6_m_per_s": 0.73, "states_of_both_spins_at_fermi_level_per_eV_per_atom": 0.45, "electron_phonon_coupling_lambda": 0.6, "transport_electron_phonon_coupling": 0.61, "phonon_energy_below_which_half_of_the_transport_coupling_lies_meV": 6.3, "phonon_energy_below_which_half_of_the_resistivity_at_77K_lies_meV": 5.9}, "structure": {"cell": {"a": 6.611, "c": 4.941}, "sites": [["Y", "2c", "1/3", "2/3", 0.25], ["Hg", "6h", 0.8347, 0.6694, 0.25]], "relaxed_in": "r²SCAN", "starting_structure": "a measured one from the Crystallography Open Database"}, "ground_state": {"method": "r²SCAN", "program": "dft", "energy_above_hull_meV_per_atom": 0, "magnetic_order": "none"}, "notes_on_the_results": {"notes": ["In μΩ cm, the resistivity is 1207 times the transport coupling, λ_tr, over the square of the plasma energy in eV, times 0.99 for how fully 300 K excites the phonons, and times 1.01 for the rest: the current favours the states that scatter least, and the bands change within kT of the Fermi level. The rise with temperature and the value at 77 K are by Ziman's formula, which at 77 K lay 10 to 80% above the full Boltzmann equation in our tests.", "The wire is a square one along a, the best of three directions at right angles, whose walls scatter every electron diffusely. Wires in other directions may differ: in our two tests on cubic metals, they gave up to 7% more in NiAl, and about twice as much in ReO₃.", "The mean free path isn't scaled to the converged plasma energy, and its convergence with the mesh for the Fermi surface wasn't checked. With an eighth of the points on the mesh for the Fermi surface, the resistivity comes out within 1%, and the wire's differs by under 1%. The full mesh's density of states is within 3% of the converged one. The phonons' own mesh wasn't refined. At q = (0, 0, 0.5) and q = (0.5, 0, 0.5) in the reciprocal axes of the cell that is given, where a distortion would double the primitive cell, the phonons are merely interpolated, so an instability there could be missed."]}, "run_times": {"this_property": ["r²SCAN single point, 2 runs (8 atoms): 5 s (80 k-points) and 11 s (640 k-points) on 4 vCPUs (AMD EPYC).", "r²SCAN relaxation, 2 runs (8 atoms, 4 steps): 17 s (288 k-points) and 18 s (640 k-points) on 4 vCPUs.", "r²SCAN DFPT electron–phonon coupling with its ground state, Boltzmann resistivity and Eliashberg equations (8 atoms, 324 k-points, 12-point q-mesh, 2,592-point fine k- and q-mesh): 7.6 min on 60 vCPUs (Intel Xeon).", "Together these used 7.7 vCPU-hours."]}}